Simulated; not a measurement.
{"formula": "Cs6PbF8", "space_group": "R-3", "property": "band gap", "method": {"name": "HSE06, without phonons or spin–orbit coupling, but for the values that name the coupling", "program": "dft", "known_error": "In our tests on ten halides of Tl or Pb, HSE06 without spin–orbit coupling missed the measured gap by 0.3 eV on average, either way."}, "notes": ["HSE06's band edges were sought on its k-mesh, at points where the ground state's bands lie at or near their edges, and where its own levels pointed to a narrower gap. So a place that symmetry doesn't fix is usually taken from those bands, and is only rough.", "The change that spin–orbit coupling makes to the gap is from HSE06 made self-consistent with it.", "In our tests on five halides of Tl or Pb, HSE06's gap with the coupling was 0.4 to 1.0 eV narrower than the measured one.", "Coordinates of k are in the reciprocal axes of the conventional cell."], "structure": {"cell": {"a": 8.543, "c": 17.913}, "sites": [["Cs", "18f", 0.0207, 0.4117, 0.9129], ["Pb", "3a", 0, 0, 0], ["F", "6c", 0, 0, 0.3388], ["F", "18f", 0.0102, 0.2422, 0.0789]], "relaxed_in": "r²SCAN", "starting_structure": "a calculated one from the Alexandria database"}, "values": {"band_gap_eV": 6.14, "gap_type": "indirect", "valence_top_at": "zone-boundary point k = (0.5, 0, 0.5)", "conduction_bottom_at": "near k = (0, 0, 0.41)", "least_direct_gap_eV": 6.21, "least_direct_gap_at": "near k = (0, 0, 0.5)", "band_gap_with_spin_orbit_eV": 5.72, "gap_type_with_spin_orbit": "indirect, but nearly direct", "least_direct_gap_with_spin_orbit_eV": 5.73}, "ground_state": {"method": "r²SCAN", "program": "dft", "energy_above_hull_meV_per_atom": 36, "band_gap_eV": 5.3, "band_gap_with_spin_orbit_eV": 4.83, "magnetic_order": "none"}, "run_times": {"this_property": ["HSE06 single point with band energies, 2 runs (15 atoms): 20 s (16 k-points, bands at 4 k-points) and 22 s (3×3×3 k-mesh, bands at 5 k-points) on 16 vCPUs (AMD EPYC).", "HSE06+SOC single point with band energies (15 atoms, 16 k-points, bands at 4 k-points): 2.3 min on 32 vCPUs (Intel Xeon).", "Together these used 85 vCPU-minutes."]}}